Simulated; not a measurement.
{"formula": "Fr4Mn3F10", "space_group": "I4/mmm", "property": "orbital make-up of the electronic states", "method": {"name": "r²SCAN+U (U = 1.7 eV on Mn), with Löwdin's projections of the states", "program": "our DFT code", "known_error": "In our tests on eleven compounds of Cr to Ni, VASP's U, which acts on other orbitals than our DFT code's, gave the d states 1 to 9 points more of the valence edge, in one made the lowest empty state another band's, and moved the d states' centre up by up to 0.4 eV and the anion's p down by up to 0.6 in the five where those were compared, while another choice of orbitals often changes a share by 10 to 60% of itself."}, "notes": ["Our DFT code projects the states on free atoms' orbitals, made orthogonal by Löwdin's method, and our own script averages over energy, so counts and shares are approximate.", "A shell's centre is the mean energy of the middle 80% of its filled states, over all its element's atoms, and its marks are the means around their 10% and 90% points. Its count includes its share of the bonds, so a formally empty shell has one too.", "What a shell has below the lowest energy that is counted, as in the 2s bands of N, O and F, is left out, so its count can be short.", "Energies are from the valence-band top, and states are counted down to −12 eV. A shell may have gaps between its marks, so its centre is a mean and needn't be a level. Weight in a distant band can pull a mark far out, and the centre too.", "The U lowers the filled states of the shell that it acts on and raises the empty ones, so these figures depend on its size.", "The shares of the highest filled and the lowest empty state are means over any states that are degenerate with them. Those within 0.3 eV can differ, since a flatter band nearby can outweigh that state.", "The values leave out spin–orbit coupling.", "The remaining notes are on the crystal's structure and ground state.", "Nearly all the compounds of Fr from which the hull is built are copies of like elements' compounds, so a missing competing phase is likelier than usual.", "In our tests on five chlorides and bromides, the gap in r²SCAN with a U was up to 1.5 eV too narrow. We have tested no fluoride, whose gap may be several eV too narrow.", "r²SCAN+U can choose the wrong magnetic order, or give one to a crystal that really has none."], "caution": "Some of these results are doubtful; see the notes after them.", "values": {"filled_shells": {"Mn 3d": {"electrons_per_atom": 5.1, "centre_eV": -1.75, "lower_mark_eV": -4.5, "upper_mark_eV": -0.2}, "F 2p": {"electrons_per_atom": 5.8, "centre_eV": -3.34, "lower_mark_eV": -5.2, "upper_mark_eV": -2.0}}, "shares_within_0.3_eV_of_the_valence_band_top_percent": {"Mn 3d": 67, "F 2p": 30, "the rest": 3}, "shares_within_0.3_eV_of_the_conduction_band_bottom_percent": {"F 2p": 2, "the rest": 98}, "shares_of_the_highest_filled_state_percent": {"Mn 3d": 65, "F 2p": 32, "the rest": 3}, "shares_of_the_lowest_empty_state_percent": {"the rest": 99}}, "structure": {"cell": {"a": 4.384, "c": 32.681}, "sites": [["Fr", "4e", 0, 0, 0.2966], ["Fr", "4e", 0, 0, 0.4326], ["Mn", "2a", 0, 0, 0], ["Mn", "4e", 0, 0, 0.1337], ["F", "4c", 0, 0.5, 0], ["F", "4e", 0, 0, 0.0667], ["F", "4e", 0, 0, 0.1974], ["F", "8g", 0, 0.5, 0.1351]], "relaxed_in": "r²SCAN+U (U = 1.7 eV on Mn)", "starting_structure": "a guess, made by putting other elements into another crystal's structure, with its cell estimated from like compounds, by learned potentials and a fit to DFT's volumes"}, "ground_state": {"method": "r²SCAN+U", "program": "our DFT code", "energy_above_hull_meV_per_atom": 10, "magnetic_order": "antiferromagnetic"}, "notes_on_the_results": {"notes": ["The rest of the states lies in shells that aren't named, such as most elements' outer s, or in no orbital, as between the atoms. At the conduction-band bottom it is so large that the named shells are a poor description. Most metals' empty p shells aren't projected on, so their neighbours' counts and shares take in part of that weight."]}, "run_times": {"this_property": ["Our DFT code, r²SCAN+U single point with density of states (34 atoms, 4×4×4 k-mesh, 9×9×9 k-mesh for the density of states, spin-polarised): 7.0 min on 16 vCPUs (Intel Xeon)."]}}